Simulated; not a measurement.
{"formula": "CaZn4", "space_group": "Cmcm", "property": "optical response and colour of a metal", "method": {"name": "r²SCAN", "program": "dft", "known_error": "In our tests on 21 metals, its reflectance near 633 nm missed the measured one by 4 percentage points in the median, but by 19 to 28 in copper, TiN and AuAl₂, and in an earlier test by 38 in VN."}, "notes": ["The spectrum is that of independent particles, without local fields or spin–orbit coupling. The free electrons' damping isn't calculated, but taken as 0.1 eV. The transitions between bands are smeared by 0.1 eV, and their lifetimes, which would smooth peaks and dips, are left out.", "A reflectance is a flat surface's at normal incidence, and the colour is that of its mirror reflection in daylight. They and ε are means over polarisations. The film is free-standing and has that mean ε, and the sunlight is AM1.5G. The sphere is far smaller than the wavelength, and a value for a range is a mean over photon energy.", "The lowest plasmon is taken as the first energy at which ε₁ rises through zero with an ε₂ under 2, or under 5 if that zero is sharp. The strongest peak of energy loss can lie far higher. Over 8 eV ε₁ often grazes zero, so the plasmon can be many eV wide, and another zero could have counted. Its energy hasn't been tested against measurement."], "values": {"unscreened_plasma_energy_of_free_electrons_eV": 5.68, "least_unscreened_plasma_energy_over_polarisations_eV": 5.33, "polarisation_of_plasmon_and_onset": "none, as they are those of the mean ε", "lowest_plasmon_eV": 11.16, "interband_onset_eV": null, "reflectance_percent": {"450 nm": 68, "550 nm": 71, "633 nm": 76, "650 nm": 76}, "permittivity_at_633_nm": {"ε1": -18, "ε2": 15}, "interband_ε2": {"0.5 eV": 79, "0.75 eV": 51, "1 eV": 36, "1.25 eV": 27, "1.5 eV": 29, "2 eV": 14, "3 eV": 6.1, "5 eV": 4.5}, "plasmonic_quality_−ε1/ε2_at_633_nm": 1.2, "colour_CIELAB": {"L*": 88, "a*": 1, "b*": 3, "C*": 3}, "sunlight_absorbed_by_an_opaque_piece_percent": 26, "daylight_through_a_10_nm_film_percent": 27, "width_of_hyperbolic_range_eV": 0.0, "absorption_of_a_small_sphere_in_water_um2_per_um3": {"400 to 700 nm": 20, "700 to 1350 nm": 3.4}, "mean_interband_ε2_from_800_to_2500_nm": 41}, "structure": {"cell": {"a": 6.232, "b": 10.108, "c": 5.891}, "sites": [["Ca", "4c", 0, 0.235, 0.25], ["Zn", "4c", 0, 0.6559, 0.25], ["Zn", "4c", 0, 0.8997, 0.25], ["Zn", "8e", 0.2879, 0, 0]], "relaxed_in": "r²SCAN", "starting_structure": "a calculated one from the Open Quantum Materials Database"}, "ground_state": {"method": "r²SCAN", "program": "dft", "energy_above_hull_meV_per_atom": 25, "magnetic_order": "none"}, "notes_on_the_results": {"notes": ["The free electrons' plasma energy is 5.68 eV (5.8 along a, 5.3 along b and 5.9 along c). With the transitions between bands, the lowest plasmon lies at 11.16 eV, where the mean ε₁ rises through zero and ε₂, with the free electrons' part, is 0.61.", "The mean ε₂ of the transitions between bands is already over 1 at 0.3 eV, the lowest energy that is looked at, so no onset is given. A clear window, in which it stays under 1 just above the plasmon, is looked for only where the plasmon lies under 5 eV.", "The absorption of a small sphere of it in water has no strong, clear peak between 0.5 and 5 eV, but rises to 118 μm² per μm³ by 5 eV. The sphere's plasmon needs ε₁ near −3.5 and a small ε₂."]}, "run_times": {"this_property": ["r²SCAN single point with independent-particle optics (10 atoms, 300 k-points, 150-point k-mesh for the optics, 125 bands, k·p interpolation between the k-points): 1.7 min on 4 vCPUs (Intel Xeon)."]}}